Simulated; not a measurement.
{"formula": "C10H10O5Pb", "space_group": "P-1", "property": "band gap", "method": {"name": "HSE06, without phonons or spin–orbit coupling, but for the values that name the coupling", "program": "dft"}, "notes": ["The change that spin–orbit coupling makes to the gap is from HSE06 made self-consistent with it.", "Coordinates of k are in the reciprocal axes of the conventional cell."], "caution": "The crystal's structure or ground state is in some doubt; see the notes after the results.", "values": {"band_gap_eV": 4.67, "gap_type": "indirect", "valence_top_at": "Γ", "conduction_bottom_at": "zone-boundary point k = (0, 0.5, 0.5)", "least_direct_gap_eV": 4.81, "least_direct_gap_at": "zone-boundary point k = (0, 0.5, 0.5)", "band_gap_with_spin_orbit_eV": 4.65, "least_direct_gap_with_spin_orbit_eV": 4.79}, "structure": {"cell": {"a": 7.162, "b": 7.902, "c": 9.472, "alpha": 83.57, "beta": 76.52, "gamma": 73.03}, "sites": [["Pb", "2i", 0.2386, 0.1236, 0.4024], ["H", "2i", 0.1034, 0.0383, 0.0331], ["H", "2i", 0.0878, 0.3179, 0.7203], ["H", "2i", 0.2328, 0.575, 0.1605], ["H", "2i", 0.2719, 0.7993, 0.8801], ["H", "2i", 0.2755, 0.3915, 0.7597], ["H", "2i", 0.273, 0.7374, 0.3935], ["H", "2i", 0.3332, 0.6577, 0.7384], ["H", "2i", 0.4233, 0.1042, -0.0803], ["H", "2i", 0.4922, 0.3694, -0.0131], ["H", "2i", 0.4823, 0.7444, 0.4078], ["C", "2i", -0.0172, 0.5709, 0.8134], ["C", "2i", 0.0199, 0.7245, 0.8488], ["C", "2i", 0.1307, 0.1582, 0.0584], ["C", "2i", 0.138, 0.4365, 0.7184], ["C", "2i", 0.2044, 0.4581, 0.1294], ["C", "2i", 0.1979, 0.4923, 0.5591], ["C", "2i", 0.2152, 0.7682, 0.7912], ["C", "2i", 0.2087, 0.9247, 0.6814], ["C", "2i", 0.3129, 0.1917, -0.0022], ["C", "2i", 0.3504, 0.3423, 0.0345], ["O", "2i", 0.0522, -0.0005, 0.6338], ["O", "2i", 0.1075, 0.6408, 0.5101], ["O", "2i", 0.3407, 0.3817, 0.4835], ["O", "2i", 0.3773, 0.7984, 0.3525], ["O", "2i", 0.3645, 0.9753, 0.6367]], "relaxed_in": "r²SCAN+rVV10", "starting_structure": "a measured one from the Crystallography Open Database"}, "ground_state": {"method": "r²SCAN+rVV10", "program": "dft", "energy_above_hull_meV_per_atom": 117, "band_gap_eV": 3.78, "band_gap_with_spin_orbit_eV": 3.77, "magnetic_order": "none"}, "notes_on_the_results": {"notes": ["The remaining notes are on the crystal's structure and ground state.", "The crystal's relaxation moved far from the starting structure.", "Its volume ends 8% smaller and its cell's c ends 10% shorter than in the measured structure from which it began. The calculation leaves out thermal and zero-point expansion."], "on_the_method": {"known_error": "In our tests on crystals other than halides to which it gave 4 to 6 eV, HSE06 missed 14 measured band gaps by 0.4 eV on average, nearly always too narrow, and 28 edges of absorption by as much, either way."}}, "run_times": {"this_property": ["HSE06 single point with band energies, 2 runs (52 atoms, 12 k-points): 36 s (bands at 1 k-point) and 39 s (bands at 6 k-points) on 16 vCPUs (AMD EPYC).", "HSE06+SOC single point with band energies (52 atoms, 12 k-points, bands at 1 k-point): 8.2 min on 8 vCPUs (AMD EPYC).", "Together these used 85 vCPU-minutes."]}}